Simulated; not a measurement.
{"formula": "SrIr4Si2", "space_group": "P4_2/mnm", "property": "electric field gradients and quadrupole couplings", "method": {"name": "r²SCAN", "program": "dft", "known_error": "These runs use's own PAW data, which differ from the ground state's."}, "notes": ["The gradients are for atoms at rest. Vzz is the tensor's principal value of largest size. A coupling is the size of eQVzz/h, for the isotope's tabulated quadrupole moment Q (Stone, IAEA, INDC(NDS)-0833, 2021).", "Spin–orbit coupling is left out, which can move the gradients at and beside Ir. In our tests it moved some heavy elements' by next to nothing, and Bi's in Bi₂Se₃ by over half."], "caution": "Some of these results are doubtful; see the notes after them.", "values": {"sites": {"Sr": {"Vzz_1e21_V_per_m2": -4.11, "asymmetry": 0.56, "isotope": "87Sr", "quadrupole_coupling_size_MHz": 30.3, "highest_NQR_line_MHz": 4.92}, "Ir": {"Vzz_1e21_V_per_m2": -14.0, "asymmetry": 0.0, "Vzz_axis": "at right angles to c", "isotope": "191Ir", "quadrupole_coupling_size_MHz": 275, "highest_NQR_line_MHz": 138}, "Si": {"Vzz_1e21_V_per_m2": 2.57, "asymmetry": 0.14}}}, "structure": {"cell": {"a": 7.686, "c": 3.835}, "sites": [["Sr", "2a", 0, 0, 0], ["Ir", "8i", 0.1593, 0.5764, 0], ["Si", "4f", 0.2729, 0.2729, 0]], "relaxed_in": "r²SCAN", "starting_structure": "a calculated one from the Alexandria database"}, "ground_state": {"method": "r²SCAN", "program": "dft", "energy_above_hull_meV_per_atom": 83, "magnetic_order": "none"}, "notes_on_the_results": {"notes": ["Among the atoms of Ir, Vzz lies along 4 different directions.", "By Löwdin's projections in the DFT code, Ir's d orbitals hold 8.00 electrons, and dxy + dx²−y² − (dxz + dyz)/2 − dz² is −0.01, with z along the axis of Vzz. These counts move charge from anions to cations, so they compare only between sites with like neighbours, and to about 0.03 electron. A positive imbalance makes Vzz more positive, but uneven p orbitals, which aren't counted, often outweigh it.", "The gradient at Ir is less sure than the known error says.", "At Sr and Si, a coarser mesh of k-points may change the gradient by up to a quarter, or by 0.04 × 10²¹ V/m² where it is small."]}, "run_times": {"this_property": ["r²SCAN single point with electric field gradients (14 atoms, 792 k-points): 97 s on 4 vCPUs (Intel Xeon).", "r²SCAN single point with electric field gradients on a coarser k-mesh as a check (14 atoms, 400 k-points): 49 s on 4 vCPUs (Intel Xeon).", "r²SCAN single point (14 atoms, 400 k-points): 56 s on 4 vCPUs (Intel Xeon).", "Together these used 13 vCPU-minutes."]}}